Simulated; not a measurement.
{"formula": "SnO2", "crystal": "SnO2", "space_group": "P4_2/mnm", "property": "how much a point defect lowers the lattice thermal conductivity", "of": {"defect": "Ga on Sn's site", "site": "2a (0, 0, 0)", "charge": -1, "unpaired_electrons": 0, "guest's_distance_from_that_site_in_r²SCAN_Å": 0.0, "masses_amu": {"Ga": 69.7, "Sn": 118.7}, "1e20_per_cm3_as_percent_of_the_atoms": 0.12}, "series": ["Defects on Sn's site in SnO2, at a charge of −1, as scatterers of heat", "Ga on Sn's site in SnO2, at each charge, as a scatterer of heat", "Ga on Sn's site in different crystals, at a charge of −1, as a scatterer of heat"], "method": {"programs": "VASP 6.6.1 for the forces, phono3py 4.13 for three-phonon scattering and the Boltzmann equation, FourPhonon 1.3 for four-phonon scattering, and our own scripts for the sum over the three lowest branches, isotope scattering (by Tamura's formula), relaxations, force constants and T-matrix", "steps": ["The defect's spin and starting structure were taken from a separate search of ours in VASP, among several structures. By that search's energies in r²SCAN, set against HSE06's band edges, this is its stable charge for Fermi levels from 0.96 to 2.85 eV above the valence-band top, in a gap of 2.85 eV.", "It was relaxed in r²SCAN in supercells of 72 and 192 sites, and from r²SCAN's structure in HSE06 and in PBEsol in 72, each at that method's own lattice constants, in a uniform background charge. Its distances and stretching constants are given for the large supercell in r²SCAN, and for the small one in the other two.", "In each of those, force constants were calculated for the guest and its first neighbours, and for any far-moved or spin-bearing atoms and their neighbours, by moves of ±0.02 Å, with symmetry used for equivalent atoms. In r²SCAN's small supercell that was done for the nearest 9 atoms, out to about the second neighbours, and every method takes the outer ones' part from there. HSE06 and PBEsol take the change from the small supercell to the large one from r²SCAN. Further out, to about 9 Å, the change in the force constants comes from the defect's strain and the pure crystal's third-order constants.", "Each phonon's rate of scattering is the T-matrix's, which holds to all orders for one defect in an endless crystal (after Mingo and others, 2010). It's averaged over the defect's orientations, multiplied by the concentration, and added to the phonon's other rates. A rate that is given for a frequency is a weighted mean over the phonons within about 12% of it, each scaled to it as the fourth power (or within about 20% and as the square, for the pure crystal's). So near a sharp resonance it can be far from the rate at that very frequency. Mass and bonds interfere, so their separate parts don't add up to the whole. A resonance here is a frequency at which one scattering channel's phase shift rises through an odd multiple of π/2, where that channel scatters as strongly as it can. It may be sharp or very broad, and is counted only if the shift goes on by at least 0.1π before it falls back. The shifts are found with the crystal's spectrum smoothed over about 0.2% of its highest frequency, so a resonance that needs a sharper feature of that spectrum, such as a flat band's edge, isn't counted. In 200 tests on coarser grids of frequencies and wavevectors, 96% gave the same result within 3%. In the others the lowest resonance moved by up to 60%, or was found on only one grid.", "The pure crystal was relaxed in each method, at 0 K and with no thermal expansion. HSE06's was relaxed in r²SCAN with the hybrid's change in the forces and stress added, as found in a supercell of 72 atoms.", "Its harmonic force constants come from moving each atom by ±0.02 Å, in r²SCAN in a supercell of 192 atoms. HSE06's and PBEsol's are those, plus the method's own difference from r²SCAN in 72 atoms. Each supercell has one k-point, away from Γ, and a cutoff of 420 eV. The dipoles' long-range part has VASP's Born charges in PBEsol, and the electronic permittivity in r²SCAN from our DFT code. It's multiplied by 1.06 in HSE06 and 0.89 in PBEsol, as fitted to their distant force constants.", "Its third- and fourth-order constants were fitted to the forces in small, randomly shaken supercells, in r²SCAN and in PBEsol. HSE06 has no fit of its own. It takes r²SCAN's, with the third order multiplied by 1.00, the ratio of the two methods' cubic forces in one shaken supercell.", "The conductivity is the lattice's alone, with three-phonon, four-phonon and natural isotope scattering, and is a mean over directions unless one is named. Relaxation times were summed over a mesh of 7,225 wavevectors, except in the three lowest branches, which our own script summed over 6,000 distinct ones that crowd towards Γ. There the three- and four-phonon rates are interpolated, with the three-phonon ones near Γ calculated on meshes two and four times as fine. For longer waves than were calculated, both are taken to fall as the square of the frequency. What the full solution of the Boltzmann equation adds to the relaxation times' result was taken from a mesh of 1,053 wavevectors, and the tunnelling between branches was added."], "known_error": "This method missed our pass mark against measurements at 300 K. For 11 impurities that give few free carriers, r²SCAN's added thermal resistivity is typically off by a factor of 1.6, either way, where the mark was 1.5. The worst three are off by 2.5 to 3, and the conductivity itself typically by 22%. Of 21 pairs of their samples that differ clearly, 15 are in the right order. A twelfth impurity gave no result. No oxide is in that check. It's much worse for dopants that give free carriers. For five in Si, 3C-SiC and GaN, the measured added resistivity is typically four times r²SCAN's, and can be far more, probably because the carriers' own scattering is left out. So these values aren't those of a crystal with that many free carriers. The change in the force constants is cut off beyond the nearest atoms, in every method alike. Against r²SCAN's own forces for a frozen sound wave, on ten dopants, that put the bonds' part of the scattering off by about 10% in the middle of the acoustic band, and by a typical factor of 1.5 (2.7 at worst) at the lowest frequencies tested, either way. Against published calculations of 12 defects, r²SCAN's added resistivity is within 40% for nine. For three shallow dopants it's about two to four times smaller than theirs, which we haven't explained."}, "results": {"r²SCAN": {"mean_conductivity_at_300_K_without_free_carriers_W_per_m_K": {"pure": 47.4, "1e17 per cm³": 47.4, "1e18 per cm³": 47.4, "1e19 per cm³": 47.0, "1e20 per cm³": 43.5, "1e21 per cm³": 28.8}, "defects_per_cm3_that_lower_it_by": {"a tenth": 1.3e+20, "half": "over 1e21"}, "with_1e20_defects_per_cm3": {"fall_at_300_K_percent": 8.1, "conductivity_at_300_K_with_part_of_the_scattering_W_per_m_K": {"the change of mass alone": 44.2, "the change of the bonds alone": 42.4}, "other_conductivities_W_per_m_K": {"across c, at 300 K": {"pure": 41.5, "with_defects": 38.3}, "along c, at 300 K": {"pure": 59.2, "with_defects": 54.1}, "at 200 K": {"pure": 80.8, "with_defects": 70.4}, "at 400 K": {"pure": 33.2, "with_defects": 31.3}, "at 600 K": {"pure": 20.8, "with_defects": 20.0}, "with boundaries that limit free paths to 20 nm, at 300 K": {"pure": 12.1, "with_defects": 11.5}, "with boundaries that limit free paths to 100 nm, at 300 K": {"pure": 23.9, "with_defects": 22.0}, "with boundaries that limit free paths to 1000 nm, at 300 K": {"pure": 37.8, "with_defects": 34.3}}, "below_which_half_of_the_heat_is_carried_by_relaxation_times_at_300_K": {"frequency_THz": {"pure": 3.1}, "free_path_nm": {"pure": 80}}, "mean_scattering_rates_of_phonons_at_300_K_per_ns": {"1.5 THz": {"by_the_defects": 0.39, "by_their_mass_alone": 0.13, "by_their_bonds_alone": 0.24, "in_the_pure_crystal": 15}, "2 THz": {"by_the_defects": 1.2, "by_their_mass_alone": 0.46, "by_their_bonds_alone": 0.79, "in_the_pure_crystal": 26}, "3 THz": {"by_the_defects": 7.0, "by_their_mass_alone": 3.2, "by_their_bonds_alone": 6.0, "in_the_pure_crystal": 52}, "4 THz": {"by_the_defects": 28, "by_their_mass_alone": 17, "by_their_bonds_alone": 22, "in_the_pure_crystal": 90}, "6 THz": {"by_the_defects": 17, "by_their_mass_alone": 30, "by_their_bonds_alone": 30, "in_the_pure_crystal": 170}, "8 THz": {"by_the_defects": 26, "by_their_mass_alone": 24, "by_their_bonds_alone": 46, "in_the_pure_crystal": 230}}}, "lowest_resonance": {"frequency_THz": 4.2}, "the_guest's_neighbours": [{"to": "4 O", "stretching_constant_eV_per_Å2": 2.8}, {"to": "2 O", "stretching_constant_eV_per_Å2": 2.3}], "Sn's_neighbours_in_the_pure_crystal": [{"to": "6 O", "distance_Å": 2.07, "stretching_constant_eV_per_Å2": 7.8}], "principal_stiffnesses_against_moving_that_atom_alone_eV_per_Å2": {"Ga": [11.3, 12.0, 18.8], "Sn in the pure crystal": [20.3, 25.1, 33.6]}}, "HSE06": {"mean_conductivity_at_300_K_without_free_carriers_W_per_m_K": {"pure": 47.9, "1e17 per cm³": 47.9, "1e18 per cm³": 47.9, "1e19 per cm³": 47.5, "1e20 per cm³": 44.0, "1e21 per cm³": 28.9}, "defects_per_cm3_that_lower_it_by": {"a tenth": 1.3e+20, "half": "over 1e21"}, "with_1e20_defects_per_cm3": {"fall_at_300_K_percent": 8.1, "added_thermal_resistivity_at_300_K_m_K_per_kW": 1.8, "conductivity_at_300_K_with_part_of_the_scattering_W_per_m_K": {"the change of mass alone": 44.8, "the change of the bonds alone": 42.2}, "other_conductivities_W_per_m_K": {"across c, at 300 K": {"pure": 41.7, "with_defects": 38.4}, "along c, at 300 K": {"pure": 60.4, "with_defects": 55.3}, "at 200 K": {"pure": 82.1, "with_defects": 71.4}, "at 400 K": {"pure": 33.6, "with_defects": 31.7}, "at 600 K": {"pure": 21.0, "with_defects": 20.3}, "with boundaries that limit free paths to 20 nm, at 300 K": {"pure": 12.4, "with_defects": 11.7}, "with boundaries that limit free paths to 100 nm, at 300 K": {"pure": 24.1, "with_defects": 22.2}, "with boundaries that limit free paths to 1000 nm, at 300 K": {"pure": 38.1, "with_defects": 34.7}}, "below_which_half_of_the_heat_is_carried_by_relaxation_times_at_300_K": {"frequency_THz": {"pure": 3.1}, "free_path_nm": {"pure": 83}}, "mean_scattering_rates_of_phonons_at_300_K_per_ns": {"1.5 THz": {"by_the_defects": 0.42, "by_their_mass_alone": 0.13, "by_their_bonds_alone": 0.28, "in_the_pure_crystal": 14}, "2 THz": {"by_the_defects": 1.3, "by_their_mass_alone": 0.45, "by_their_bonds_alone": 0.93, "in_the_pure_crystal": 25}, "3 THz": {"by_the_defects": 6.6, "by_their_mass_alone": 3.0, "by_their_bonds_alone": 7.9, "in_the_pure_crystal": 51}, "4 THz": {"by_the_defects": 27, "by_their_mass_alone": 17, "by_their_bonds_alone": 31, "in_the_pure_crystal": 90}, "6 THz": {"by_the_defects": 19, "by_their_mass_alone": 31, "by_their_bonds_alone": 32, "in_the_pure_crystal": 170}, "8 THz": {"by_the_defects": 26, "by_their_mass_alone": 22, "by_their_bonds_alone": 44, "in_the_pure_crystal": 220}}}, "lowest_resonance": {"frequency_THz": 4.2}, "the_guest's_neighbours": [{"to": "4 O", "stretching_constant_eV_per_Å2": 2.2}, {"to": "2 O"}], "Sn's_neighbours_in_the_pure_crystal": [{"to": "6 O", "distance_Å": 2.06, "stretching_constant_eV_per_Å2": 7.6}], "principal_stiffnesses_against_moving_that_atom_alone_eV_per_Å2": {"Ga": [10.9, 11.0, 18.3], "Sn in the pure crystal": [20.4, 24.5, 33.9]}}, "PBEsol": {"mean_conductivity_at_300_K_without_free_carriers_W_per_m_K": {"pure": 38.6, "1e17 per cm³": 38.6, "1e18 per cm³": 38.6, "1e19 per cm³": 38.3, "1e20 per cm³": 35.5, "1e21 per cm³": 23.5}, "defects_per_cm3_that_lower_it_by": {"a tenth": 1.3e+20, "half": "over 1e21"}, "with_1e20_defects_per_cm3": {"fall_at_300_K_percent": 8.1, "added_thermal_resistivity_at_300_K_m_K_per_kW": 2.3, "conductivity_at_300_K_with_part_of_the_scattering_W_per_m_K": {"the change of mass alone": 36.2, "the change of the bonds alone": 34.6}, "other_conductivities_W_per_m_K": {"across c, at 300 K": {"pure": 33.7, "with_defects": 31.2}, "along c, at 300 K": {"pure": 48.3, "with_defects": 44.1}, "at 200 K": {"pure": 65.4, "with_defects": 57.0}, "at 400 K": {"pure": 27.1, "with_defects": 25.5}, "at 600 K": {"pure": 16.9, "with_defects": 16.3}, "with boundaries that limit free paths to 20 nm, at 300 K": {"pure": 10.9, "with_defects": 10.3}, "with boundaries that limit free paths to 100 nm, at 300 K": {"pure": 20.7, "with_defects": 19.0}, "with boundaries that limit free paths to 1000 nm, at 300 K": {"pure": 31.4, "with_defects": 28.5}}, "below_which_half_of_the_heat_is_carried_by_relaxation_times_at_300_K": {"frequency_THz": {"pure": 3.0}, "free_path_nm": {"pure": 68}}, "mean_scattering_rates_of_phonons_at_300_K_per_ns": {"1.5 THz": {"by_the_defects": 0.5, "by_their_mass_alone": 0.16, "by_their_bonds_alone": 0.32, "in_the_pure_crystal": 19}, "2 THz": {"by_the_defects": 1.6, "by_their_mass_alone": 0.58, "by_their_bonds_alone": 1.1, "in_the_pure_crystal": 33}, "3 THz": {"by_the_defects": 13, "by_their_mass_alone": 5.0, "by_their_bonds_alone": 10, "in_the_pure_crystal": 65}, "4 THz": {"by_the_defects": 29, "by_their_mass_alone": 20, "by_their_bonds_alone": 26, "in_the_pure_crystal": 110}, "6 THz": {"by_the_defects": 13, "by_their_mass_alone": 20, "by_their_bonds_alone": 27, "in_the_pure_crystal": 170}, "8 THz": {"by_the_defects": 22, "by_their_mass_alone": 34, "by_their_bonds_alone": 47, "in_the_pure_crystal": 310}}}, "lowest_resonance": {"frequency_THz": 3.9}, "the_guest's_neighbours": [{"to": "6 O", "stretching_constant_eV_per_Å2": 2.4}], "Sn's_neighbours_in_the_pure_crystal": [{"to": "6 O", "distance_Å": 2.07, "stretching_constant_eV_per_Å2": 7.3}], "principal_stiffnesses_against_moving_that_atom_alone_eV_per_Å2": {"Ga": [10.2, 10.4, 17.2], "Sn in the pure crystal": [18.6, 22.7, 31.2]}}}, "structure": {"host": {"cell_in_Å": {"r²SCAN": {"a": 4.765, "c": 3.207}, "HSE06": {"a": 4.756, "c": 3.194}, "PBEsol": {"a": 4.772, "c": 3.216}}, "sites_in_r²SCAN": [["Sn", "2a", 0.0, 0.0, 0.0], ["O", "4f", 0.3058, 0.3058, 0.0]], "starting_structure": "a measured one from the Crystallography Open Database"}, "the_guest's_place_in_r²SCAN_as_fractions_of_the_cell": [0.0, 0.0, 0.0], "nearby_atoms_in_r²SCAN_in_Å_from_the_guest_with_x_along_a_and_y_in_the_plane_of_a_and_b": [["Ga", 0.0, 0.0, 0.0], ["O", 1.43, 1.43, 0.0], ["O", 0.91, -0.91, 1.55], ["O", -1.43, -1.43, 0.0], ["O", -0.91, 0.91, 1.55], ["O", 0.91, -0.91, -1.55], ["O", -0.91, 0.91, -1.55], ["Sn", 0.0, 0.0, 3.14], ["Sn", 0.0, 0.0, -3.14]]}, "notes": {"on all the methods": ["These values are for this defect alone, spread at random, with no clusters or precipitates. The higher concentrations may be far more than the crystal can dissolve.", "A charged defect comes with free carriers or with other defects that balance its charge, and their own scattering is left out, as is any heat that carriers conduct. For a shallow dopant, the free carriers can scatter more than the dopant does.", "The charge's pull on the ions is included only within the supercell. In 16 tests in r²SCAN, carrying it on to 11 Å by Coulomb's law typically raised the added resistivity by about 10% (from −4 to +21%), so it's probably a little low here, unless other charges screen that pull. The rates at the lowest frequencies typically rose by half, and at most nearly threefold, while some others fell. In 56 more tests it moved the lowest resonance by over 10% in about a tenth, and at most by a factor of two.", "Spin–orbit coupling is left out.", "In r²SCAN, the added resistivity at 1e20 per cm³ changes by 1.7% without the finest mesh of wavevectors, by relaxation times, and by 4.4% if the second neighbours' own force constants come from the strain alone.", "The pure crystal's own force constants and scattering rates were calculated once beforehand, in 563 core-hours, which the runs below leave out.", "VASP prints its BRMIX warning once in a charged cell's first, rough run, since that starts from neutral atoms' density. That one is harmless."]}, "run_times": ["r²SCAN relaxation in VASP (72 atoms): 995 s on 16 vCPUs (AMD EPYC).", "r²SCAN force constants in VASP (72 atoms): 1,832 s on 16 vCPUs (Intel Xeon).", "the change in the force constants, and the supercell's stability, 4 runs: 2 s each on 4 vCPUs (AMD EPYC, Intel Xeon).", "r²SCAN relaxation in VASP (192 atoms): 7,405 s on 32 vCPUs (AMD EPYC).", "r²SCAN force constants in VASP, 3 runs (192 atoms): 2,388 to 2,922 s each on 32 vCPUs (AMD EPYC, Intel Xeon).", "the T-matrix, and the Boltzmann equation in phono3py, 3 runs: 229 to 246 s each on 16 vCPUs (Intel Xeon).", "the scattering's phase shifts, for any resonances, 3 runs: 65 to 101 s each on 16 vCPUs (AMD EPYC, Intel Xeon).", "HSE06 relaxation in VASP (72 atoms): 732 s on 32 vCPUs (AMD EPYC).", "HSE06 force constants in VASP, 3 runs (72 atoms): 1,615 to 1,646 s each on 32 vCPUs (AMD EPYC).", "PBEsol relaxation in VASP (72 atoms): 115 s on 16 vCPUs (Intel Xeon).", "PBEsol force constants in VASP (72 atoms): 662 s on 16 vCPUs (AMD EPYC)."]}